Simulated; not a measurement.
{"formula": "CaAgScF6", "space_group": "P4_2nm", "property": "electric field gradients and quadrupole couplings", "method": {"name": "r²SCAN", "program": "dft", "known_error": "In our tests on 74 crystals, 83 quadrupole couplings of various elements lay typically 10% from the measured ones, and within 25% four times in five, though small ones can be far off."}, "notes": ["The gradients are for atoms at rest. Vzz is the tensor's principal value of largest size. A coupling is the size of eQVzz/h, for the isotope's tabulated quadrupole moment Q (Stone, IAEA, INDC(NDS)-0833, 2021). A site's number counts its element's sites in the structure's order.", "The remaining notes are on the crystal's structure and ground state.", "r²SCAN puts Cu's and Ag's filled d levels too high, so such a compound's gap is typically 1 to 2 eV too narrow, and can close."], "caution": "Some of these results are doubtful; see the notes after them.", "values": {"sites": {"Ag": {"Vzz_1e21_V_per_m2": -3.85, "asymmetry": 0.88}, "Ca": {"Vzz_1e21_V_per_m2": 1.63, "asymmetry": 0.05, "isotope": "43Ca", "quadrupole_coupling_size_MHz": 1.61, "highest_NQR_line_MHz": 0.345}, "Sc": {"Vzz_1e21_V_per_m2": 1.51, "asymmetry": 0.35, "Vzz_axis": "at right angles to c", "isotope": "45Sc", "quadrupole_coupling_size_MHz": 8.02, "highest_NQR_line_MHz": 1.7}, "F1": {"Vzz_1e21_V_per_m2": 3.12, "asymmetry": 0.94}, "F2": {"Vzz_1e21_V_per_m2": -3.63, "asymmetry": 0.42}, "F3": {"Vzz_1e21_V_per_m2": -3.65, "asymmetry": 0.96}}}, "structure": {"cell": {"a": 5.17, "c": 10.36}, "sites": [["Ag", "2a", 0, 0, 0], ["Ca", "2a", 0, 0, 0.3291], ["Sc", "2a", 0, 0, 0.6652], ["F", "4c", 0.1759, 0.1759, 0.5127], ["F", "4c", 0.196, 0.196, 0.8029], ["F", "4c", 0.2245, 0.2245, 0.1786]], "relaxed_in": "r²SCAN", "starting_structure": "a calculated one from the Alexandria database"}, "ground_state": {"method": "r²SCAN", "program": "dft", "energy_above_hull_meV_per_atom": 41, "magnetic_order": "none"}, "notes_on_the_results": {"notes": ["Where the asymmetry is near 1, Vzz's sign and axis say little."]}, "run_times": {"this_property": ["r²SCAN single point with electric field gradients (18 atoms, 150 k-points): 20 s on 4 vCPUs (AMD EPYC)."]}}